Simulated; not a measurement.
{"formula": "CuGaAl4Se8", "space_group": "P-42m", "property": "band gap under pressure", "method": {"name": "r²SCAN, from cells of slightly less and more volume with the shape and atoms relaxed, at 0 K", "program": "dft", "known_error": "In our tests of r²SCAN on nine mostly stiff crystals without moments, the gap's dE/d ln V was on average 1.0 eV from the measured one and its dE/dP 7 meV per GPa, though a soft crystal's error per GPa can be many times that."}, "notes": ["The remaining notes are on the crystal's structure and ground state.", "r²SCAN puts Cu's and Ag's filled d levels too high, so such a compound's gap is typically 0.6 to 1.1 eV too narrow, and can close."], "caution": "Some of these results are doubtful; see the notes after them.", "structure": {"cell": {"a": 5.458, "c": 11.204}, "sites": [["Cu", "1a", 0, 0, 0], ["Ga", "1b", 0.5, 0.5, 0.5], ["Al", "4m", 0, 0.5, 0.246], ["Se", "4n", 0.2366, 0.2366, 0.382], ["Se", "4n", 0.2573, 0.2573, 0.876]], "relaxed_in": "r²SCAN", "starting_structure": "a calculated one, made by putting other elements into a structure from the Materials Project or the Crystallography Open Database and relaxing it with the learned potential PET-OMat"}, "values": {"gap_slope_with_pressure_meV_per_GPa": null, "gap_slope_with_log_volume_eV": null, "least_direct_gap_slope_with_log_volume_eV": -0.02, "hydrostatic_bulk_modulus_GPa": 45.3}, "ground_state": {"method": "r²SCAN", "program": "dft", "energy_above_hull_meV_per_atom": 9, "band_gap_eV": 1.29, "magnetic_order": "none"}, "notes_on_the_results": {"notes": ["With 2% less and more volume (steps of 0.02 in ln V), and the shape and atoms relaxed, the pressure changes by +0.95 and −0.86 GPa, which is a bulk modulus of 45.3 GPa. Each 1% of volume changes a by 0.29% and c by 0.41%.", "The r²SCAN gap changes by +19 meV when squeezed and by −31 meV when stretched. Those make no single slope. The squeezed side alone gives a dE/d ln V of −0.96 eV and the stretched side −1.54, and neither counts as a result.", "The least direct gap changes by 0 meV when squeezed and by 0 meV when stretched, so its dE/d ln V is −0.02 eV and its dE/dP is 0.4 meV per GPa.", "A slope of under 1 eV in the volume is within the method's error, so even its sign is unsure."]}, "run_times": {"this_property": ["r²SCAN relaxation in a fixed cell, 5 runs (14 atoms, 128 k-points): from 12 s (1 step) to 26 s (5 steps) on 16 vCPUs (AMD EPYC), summing to 95 s.", "r²SCAN single point with band energies, 3 runs (14 atoms, 32 k-points, bands at 15 k-points): 15 to 17 s each on 4 vCPUs (AMD EPYC), summing to 48 s.", "Together these used 29 vCPU-minutes."]}}